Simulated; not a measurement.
{"formula": "Mo2Pd9Cu", "space_group": "P4/mmm", "property": "electric field gradients and quadrupole couplings", "method": {"name": "r²SCAN", "program": "our DFT code", "known_error": "In our tests on 74 crystals, none a known magnet or with a U, 83 quadrupole couplings lay typically 10% from the measured ones, but small ones can be far off, and in four salts with nearly degenerate d orbitals Fe's Mössbauer splittings were mostly 1.6 to 3 times too large."}, "notes": ["The gradients are for atoms at rest. Vzz is the tensor's principal value of largest size. A coupling is the size of eQVzz/h, for the isotope's tabulated quadrupole moment Q (Stone, IAEA, INDC(NDS)-0833, 2021). A site's number counts its element's sites in the structure's order.", "The gradients are those of the magnetic state, whose order, uneven filling of the orbitals or slight distortion can give a site a gradient or an asymmetry that the structure's symmetry forbids. Where it makes a site's atoms differ, the largest is given. An NQR line leaves out the hyperfine field of that order, which would split it.", "The remaining notes are on the crystal's structure and ground state.", "r²SCAN can give a metal moments that are too large, or that the real one lacks, and can choose the wrong order."], "caution": "Some of these results are doubtful; see the notes after them.", "structure": {"cell": {"a": 3.886, "c": 11.685}, "sites": [["Mo", "2g", 0, 0, 0.3235], ["Pd", "1c", 0.5, 0.5, 0], ["Pd", "2e", 0, 0.5, 0.5], ["Pd", "2h", 0.5, 0.5, 0.3347], ["Pd", "4i", 0, 0.5, 0.168], ["Cu", "1a", 0, 0, 0]], "relaxed_in": "r²SCAN", "starting_structure": "a calculated one from the Alexandria database"}, "values": {"sites": {"Mo": {"Vzz_1e21_V_per_m2": -1.63, "asymmetry": 0.0, "isotope": "95Mo", "quadrupole_coupling_size_MHz": 0.866, "highest_NQR_line_MHz": 0.26}, "Pd1": {"Vzz_1e21_V_per_m2": -2.84, "asymmetry": 0.0, "isotope": "105Pd", "quadrupole_coupling_size_MHz": 45.3, "highest_NQR_line_MHz": 13.6}, "Pd2": {"Vzz_1e21_V_per_m2": -5.23, "asymmetry": 0.02, "isotope": "105Pd", "quadrupole_coupling_size_MHz": 83.5, "highest_NQR_line_MHz": 25.0}, "Pd3": {"Vzz_1e21_V_per_m2": -6.48, "asymmetry": 0.0, "isotope": "105Pd", "quadrupole_coupling_size_MHz": 103, "highest_NQR_line_MHz": 31.0}, "Pd4": {"Vzz_1e21_V_per_m2": -6.32, "asymmetry": 0.33, "isotope": "105Pd", "quadrupole_coupling_size_MHz": 101, "highest_NQR_line_MHz": 29.7}, "Cu": {"Vzz_1e21_V_per_m2": 1.59, "asymmetry": 0.0, "Vzz_axis": "along c", "isotope": "63Cu", "quadrupole_coupling_size_MHz": 8.46, "highest_NQR_line_MHz": 4.23}}}, "ground_state": {"method": "r²SCAN", "program": "our DFT code", "energy_above_hull_meV_per_atom": 59, "magnetic_order": "antiferromagnetic"}, "notes_on_the_results": {"notes": ["By Löwdin's projections, Cu's d orbitals hold 9.79 electrons, and dxy + dx²−y² − (dxz + dyz)/2 − dz² is +0.01, with z along the axis of Vzz. These counts move charge from anions to cations, so they compare only between sites with like neighbours, and to about 0.03 electron. A positive imbalance makes Vzz more positive, but uneven p orbitals, which aren't counted, often outweigh it.", "The gradient at Pd1, Pd2, Pd3 and Pd4 is what is left of large parts that cancel. In our repeats of gradients over 0.3 × 10²¹ V/m² that passed our other checks, our DFT code's and VASP's sizes differed by over a quarter at 3 of 36 sites of Pd and 12 of 55 of Pt.", "At Mo, Pd1, Pd2, Pd3 and Pd4, a coarser mesh of k-points may change the gradient by up to a quarter, or by 0.04 × 10²¹ V/m² where it is small."]}, "run_times": {"this_property": ["Our DFT code, r²SCAN single point with electric field gradients, 2 runs (24 atoms, spin-polarised): 43 s (324 k-points) and 56 s (512 k-points) on 16 vCPUs (AMD EPYC).", "Our DFT code, r²SCAN single point (24 atoms, 324 k-points, spin-polarised): 65 s on 16 vCPUs (AMD EPYC).", "Together these used 44 vCPU-minutes."]}}